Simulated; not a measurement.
{"formula": "CePrH2Cl4", "space_group": "P-6m2", "property": "orbital make-up of the electronic states", "method": {"name": "r²SCAN+rVV10, with Löwdin's projections of the states", "program": "our DFT code", "known_error": "In our tests on 61 crystals, our DFT code and VASP agreed within 0.05 eV on a centre and 1 point on a share nine times in ten, but another choice of orbitals often changes a share by 10 to 60% of itself, and typically moves a centre by 0.1 eV, or by 0.3 for an early metal's d and 0.7 for a metal's p."}, "notes": ["Our DFT code projects the states on free atoms' orbitals, made orthogonal by Löwdin's method, and our own script averages over energy, so counts and shares are approximate.", "A shell's centre is the mean energy of the middle 80% of its filled states, over all its element's atoms, and its marks are the means around their 10% and 90% points. Its count includes its share of the bonds, so a formally empty shell has one too.", "The shares of the highest filled and the lowest empty state are means over any states that are degenerate with them. Those within 0.3 eV can differ, since a flatter band nearby can outweigh that state.", "The rest of the states lies in shells that aren't named, such as most elements' outer s, or in no orbital, as between the atoms. Most metals' empty p shells aren't projected on, so their neighbours' counts and shares take in part of that weight.", "The d shells of Ce and Pr are wide enough to take in part of the neighbours' states, so their weight in the filled states can be too high.", "These states are calculated without spin–orbit coupling, which would split Ce 4f.", "The remaining notes are on the crystal's structure and ground state.", "Pr is calculated as trivalent, with its 4f electrons held in the core, so their moment and levels are left out. Its PAW file is pslibrary's, regenerated with an added f projector that was set by agreement with VASP.", "r²SCAN leaves the 4f electron of trivalent Ce at the Fermi level, which can make an insulator a metal. A partly filled 4f shell has several states in r²SCAN, and a calculation can end in one that is up to 0.1 eV per atom above the lowest.", "r²SCAN+rVV10 can choose the wrong magnetic order, or give one to a crystal that really has none."], "caution": "The crystal's structure or ground state is in some doubt; see the notes after the results.", "values": {"filled_shells": {"Ce 5d": {"electrons_per_atom": 1.7, "centre_eV": null, "lower_mark_eV": null, "upper_mark_eV": -2.8}, "Ce 4f": {"electrons_per_atom": 1.2, "centre_eV": -0.32, "lower_mark_eV": -3.3, "upper_mark_eV": 0.0}, "Pr 5d": {"electrons_per_atom": 1.7, "centre_eV": null, "lower_mark_eV": null, "upper_mark_eV": -2.9}, "H 1s": {"electrons_per_atom": 1.1, "centre_eV": -3.48, "lower_mark_eV": -5.6, "upper_mark_eV": -2.7}, "Cl 3p": {"electrons_per_atom": 5.4, "centre_eV": -4.33, "lower_mark_eV": -5.3, "upper_mark_eV": -3.4}}, "shares_within_0.3_eV_of_the_valence_band_top_percent": {"Ce 4f": 97, "Ce 5d": 1, "Cl 3p": 1}, "shares_within_0.3_eV_of_the_conduction_band_bottom_percent": {"Ce 4f": 97, "Ce 5d": 2, "Cl 3p": 1}, "shares_of_the_highest_filled_state_percent": {"Ce 4f": 96, "Ce 5d": 2, "Cl 3p": 1}, "shares_of_the_lowest_empty_state_percent": {"Ce 4f": 96, "Ce 5d": 3, "Cl 3p": 1, "the rest": 1}}, "structure": {"cell": {"a": 3.961, "c": 12.887}, "sites": [["Ce", "1a", 0, 0, 0], ["Pr", "1b", 0, 0, 0.5], ["H", "1c", "1/3", "2/3", 0], ["H", "1f", "2/3", "1/3", 0.5], ["Cl", "2h", "1/3", "2/3", 0.3614], ["Cl", "2i", "2/3", "1/3", 0.1377]], "relaxed_in": "r²SCAN+rVV10", "starting_structure": "a calculated one from the Open Quantum Materials Database"}, "ground_state": {"method": "r²SCAN+rVV10", "program": "our DFT code", "energy_above_hull_meV_per_atom": 0, "magnetic_order_without_the_4f_moments_of_Pr": "antiferromagnetic", "kind_of_order_is_decided_in_this_method": false}, "notes_on_the_results": {"notes": ["Part of Ce 5d lies far down, among the s bands, which pull its lower mark down to −11.2 eV, and can pull its centre too, which comes out at −4.45 eV, so neither is given as a value.", "Part of Pr 5d lies far down, among the s bands, which pull its lower mark down to −11.5 eV, and can pull its centre too, which comes out at −4.54 eV, so neither is given as a value.", "Energies are from the valence-band top, and states are counted down to −12 eV, or −17 for Ce 5d, Pr 5d and Cl 3p. A shell may have gaps between its marks, so its centre is a mean and needn't be a level. Weight in a distant band can pull a mark far out, and the centre too.", "The remaining notes are on the crystal's structure and ground state.", "The magnetic order is undecided, since the states that were compared may fill their orbitals differently.", "Beside the open 4f shell of trivalent Ce, the gap in r²SCAN+rVV10 usually opens at the 4f levels, and one of this size was typically a third of HSE06's in our tests."]}, "run_times": {"this_property": ["Our DFT code, r²SCAN+rVV10 single point with density of states (32 atoms, 80 k-points, 8×8×8 k-mesh for the density of states, spin-polarised): 8.3 min on 16 vCPUs (Intel Xeon)."]}}